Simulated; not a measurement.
{"fragment": "Cu", "formula": "Cu", "covered_by": "Cl*, 12 in the cell, or 8.2 a nm²", "face": "θ-CuAl₂(001)", "about": "Part of a network of reactions for the thermal atomic layer deposition of CuAl2 on itself. The slab was cut from the crystal at rev-vdW-DF2's lattice (a = 6.044, c = 4.870 Å), and is 7.1 Å thick, with its lowest 55% of atoms held and Al outermost. In rev-vdW-DF2 it had the lowest surface energy of 29 endings of 9 low-index faces that aren't polar, each in its smallest cell, at chemical potentials midway between those of the film's equilibria with its two neighbouring solids. In rev-vdW-DF2's tests of this slab with Cl, CO and an adatom, a finer k-mesh than the energies' moved an energy of adsorption by up to 0.07 eV (5.8%), a wider cell (where the site was the same) by 0.02 eV (1.8%), and more held layers by 0.10 eV (8.0%), where the percentages are of those energies' mean size. The film is taken to be this form of the crystal, though it may grow in another, or be amorphous.", "method": "Plane-wave PAW DFT in our DFT code. rev-vdW-DF2 made the structures and vibrations, from starts that learned potentials proposed, and r²SCAN+rVV10, optB88-vdW and RPBE are single points on those structures. optB88-vdW is close kin to rev-vdW-DF2, so their agreement shows little. RPBE has no dispersion, so it binds large fragments too weakly, to the slab and to each other. A star marks what is adsorbed. Energies are electronic, with no zero-point energy unless they say so. PET-MAD ran with D3 dispersion. The slab is Al64Cu24, with its lowest 48 atoms held, in a cell of 1.46 nm² by 22.5 Å, with a dipole correction. Its k-mesh is 3×3 for structures and 3×3 for energies, which are extrapolated from a Gaussian smearing of 0.2 eV. Each energy had a search for lower electronic states. rev-vdW-DF2's also tested for a magnet, and the other methods have spin only where it found one. In a bond or a structure the slab's atoms are marked (s) and the layer's (l), and z is from the slab's highest atom under the layer alone. Atoms count as bonded within 1.22 times the sum of their covalent radii plus 0.1 Å, and hollows of different stacking aren't told apart. Wavenumbers are with the slab held still, so by the reduced mass the stretch of a bond to one of its atoms is too low, by up to about half where that atom is much the lighter. The layer is held still too, so the stretch of a heavy atom's bond to one of its light atoms can be several times too low. The layer's copies are spectators, and whatever the equation names is added to them. Every structure has that same count, which stay whole on the slab but are arranged anew, and its energy is taken against the layer alone, as its own search arranged it, which needn't be the lowest way. What is added can squeeze the spectators into the rest of a small cell, which can cost more than on a wide face at this coverage. Only a metal atom that is added, bare or in a complex, may bond to spectators, and not if one of its ligands is their like. Any other bond to one counts as another species, and so as another step. Whether such a layer would form, or last at a process's temperature, isn't tested here.", "the_layer_alone_in_rev-vdW-DF2": {"copies_by_their_bonds": {"Cl to 2 Al": 8, "Cl to 1 Al": 4}, "it_rebuilds_the_face": "It moves atoms of the slab by up to about 0.8 Å."}, "known_errors": ["Against 9 binding energies of H, O and small molecules on Ru, Rh and Ir, derived from measurements, the mean absolute error was 0.33 eV (29% of the mean size) in rev-vdW-DF2, 0.49 (43%) in r²SCAN+rVV10, 0.33 (29%) in optB88-vdW and 0.29 (25%) in RPBE. In rev-vdW-DF2, all of them were too strong. RPBE's error is mostly that of NH₃ and two alkanes, which it binds too weakly or not at all. In rev-vdW-DF2, 7 differences between them of over 0.2 eV (0.61 on average) were 25% off, and 100% had the right sign. So rev-vdW-DF2 missed our pass mark (0.2 eV and 25%, with differences under 50% off and 85% right in sign). Trends between faces are barely tested. No measured case had a halogen, a precursor or a large ligand, or was on Mo or a compound.", "That check is of clean faces. Among spectators only two values were checked, water's binding among O on Ru and CO's barrier to burning among O on Rh (with 0.44 of a layer, against the measured 0.5), and the mean absolute error was 0.18 eV (20% of the mean size) in rev-vdW-DF2, 0.33 (37%) in r²SCAN+rVV10, 0.18 (21%) in optB88-vdW and 0.27 (30%) in RPBE. These are too few for a pass.", "A lower arrangement may exist. A fragment that is no step's reactant has seldom had such a start.", "Of 161 random states and tops on covered faces, a search twice as long from another seed found one lower by over 0.1 eV for 29 (18%), by 1.12 eV at most, and only a higher one for 25. It found one for 1 of the 2 that had none.", "In 14 random cases with no spin in the narrower cells, VASP's r²SCAN+rVV10 gave the saddles' heights over their two ends within 0.008 eV of this program's on average (1.0% of their mean size), and 0.04 eV at worst."], "search": "The learned potential PET-MAD relaxed 64 starts, and then 32 changes to the lowest. Some were set aside, as one of the slab's atoms left its site (2 starts). Another learned potential relaxed the lowest again. DFT relaxed 5 of the proposed structures.", "reaction": "Cu(solid) → Cu*", "its_energy_eV": {"covered": {"rev-vdW-DF2": -0.44, "r²SCAN+rVV10": -0.31, "optB88-vdW": -0.56, "RPBE": -0.53, "range": "0.25 eV, 54% of their mean size (0.25 eV without RPBE)", "signs": "agree"}, "clean": {"rev-vdW-DF2": 0.4, "r²SCAN+rVV10": 0.4, "optB88-vdW": 0.36, "RPBE": 0.32}}, "rise_from_the_clean_face_eV": {"rev-vdW-DF2": -0.84, "r²SCAN+rVV10": -0.71, "optB88-vdW": -0.92, "RPBE": -0.85, "range": "0.21 eV, 25% of their mean size (0.21 eV without RPBE)", "signs": "agree"}, "in_rev-vdW-DF2": {"bonded": "Cu to 6 Al and 2 Cu", "bonded_on_the_clean_face": "Cu to 4 Al and 2 Cu", "bonds_to_the_slab_Å": {"Cu1–Al(s)": [2.35, 2.41, 2.44, 2.48, 2.53, 2.76], "Cu1–Cu(s)": [2.64, 2.69]}, "bader_charge_e": -1.56, "work_function_eV": {"the_layer_alone": 5.41, "with_it": 5.56}, "wavenumbers_cm-1": "129 175 203", "to_the_nearest_spectators_Å": ["Cu1–Cl(l) 3.77", "Cu1–Cl(l) 3.91", "Cu1–Cl(l) 4.17"], "structure_Å": "Cu1 0.00 0.00 -0.79; Al(s) 0.61 -0.67 -2.96; Al(s) -1.31 1.27 -2.86; Cu(s) 2.52 0.40 -1.45; Cu(s) -0.50 -2.58 -1.37; Al(s) -1.71 1.72 -0.24; Al(s) -1.94 -1.07 0.22; Al(s) 1.14 1.88 0.21; Al(s) 1.71 -1.69 0.00; Cl(l) -1.82 -0.99 2.36; Cl(l) 1.07 2.08 2.35; Cl(l) 3.25 -0.87 1.67"}, "doubts": ["Some of these results are doubtful; see the notes after them."], "notes_on_the_results": {"doubts": ["Cu*, with the layer, moves an atom of the slab by about 1.14 Å, so it doesn't simply lie on the face as that was cut.", "Cu* has an atom of Cu sunk below the slab's outer ones. Sites under a face weren't sought, so another face's or fragment's may have been missed.", "Cu* on the clean face moves distant atoms of the slab by up to 0.63 Å, so its energy may include a change of the face itself."]}, "run_times": ["a search for a fragment's layers with the learned potential PET-MAD (108 atoms): 1,717 s on 16 vCPUs (AMD EPYC).", "anneals by molecular dynamics, and relaxations with a learned potential, and not DFT (100 atoms): 121 s on one shared H100.", "relaxations with a learned potential, and not DFT, 2 runs (100 to 101 atoms): 1 to 2 s each on one shared H100.", "rev-vdW-DF2 relaxation of a slab in our DFT code, 5 runs (100 atoms): 139 to 425 s each on 16 vCPUs (AMD EPYC, Intel Xeon).", "rev-vdW-DF2 single point on a slab in our DFT code, with a search for lower electronic states, 3 runs (100 to 101 atoms): 33 to 317 s each on 16 vCPUs (AMD EPYC).", "a search for a fragment's poses with the learned potential PET-MAD (89 atoms): 110 s on 16 vCPUs (AMD EPYC).", "a search for a fragment's poses among spectators with the learned potential PET-MAD (101 atoms): 437 s on 16 vCPUs (AMD EPYC).", "rev-vdW-DF2 relaxation of a slab in our DFT code, 5 runs (101 atoms): 171 to 410 s each on 32 vCPUs (Intel Xeon).", "r²SCAN+rVV10 single point on a slab in our DFT code, with a search for lower electronic states, 2 runs (100 to 101 atoms): 153 to 174 s each on 16 vCPUs (AMD EPYC).", "optB88-vdW single point on a slab in our DFT code, with a search for lower electronic states, 2 runs (100 to 101 atoms): 44 to 49 s each on 16 vCPUs (AMD EPYC).", "RPBE single point on a slab in our DFT code, with a search for lower electronic states, 2 runs (100 to 101 atoms): 41 to 49 s each on 16 vCPUs (AMD EPYC, Intel Xeon).", "rev-vdW-DF2 force constants of an adsorbate by finite differences in our DFT code (101 atoms): 203 s on 16 vCPUs (Intel Xeon)."]}